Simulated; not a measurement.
{"formula": "Li5CrI8", "space_group": "Cmmm", "property": "magnetic ground state among collinear orders", "method": {"name": "r²SCAN+U+rVV10 (U = 1 eV on Cr)", "program": "dft", "known_error": "On oxides and halides with a U in our tests, it told rightly whether a magnet has a net moment or is an antiferromagnet in 158 of 184, missed measured ordered moments by 0.3 μB on average, and gave an order to 10 of 11 that really have none. Its competing phases and elements may have used any of our builds. Put on one zero, their energies agreed within 0.13 meV per atom in nine of ten, but about one magnetic run in fifty ended in another state."}, "notes": ["The moments are spins alone, and a site's is that within a sphere whose radius is about 0.4 of its atom's shortest bond.", "A label such as I2 counts that element's sites, in the structure's order.", "The values with spin–orbit coupling rest on a further run, with no atom moved and the spins started along c. All the others leave it out.", "In our tests on five chlorides and bromides, the gap in r²SCAN with a U was up to 1.5 eV too narrow.", "With spin–orbit coupling a gap in r²SCAN+U+rVV10 is usually too narrow, so it needn't be nearer the real one than the gap without."], "caution": "Some of these results are doubtful; see the notes after them.", "values": {"magnetic_order": "ferromagnetic", "kind_of_order_is_decided_in_this_method": false, "net_moment_μB_per_formula_unit": 3.0, "magnetisation_T": 0.086, "site_moments_μB": {"Cr": 3.22, "I2": -0.05, "I3": -0.06}, "with_spin_orbit": {"sizes_of_spin_moments_μB": {"Cr": 3.23}, "net_spin_moment_μB_per_formula_unit": 3.02}, "without_it_on_the_same_k_points": {"sizes_of_spin_moments_μB": {"Cr": 3.22}, "net_spin_moment_μB_per_formula_unit": 3.0}, "list_of_orders": [{"order": "parallel spins", "energy_meV_per_magnetic_atom": 0}, {"order": "spins opposed in none of the Cr–Cr pairs at 7.18 Å and all at 8.35 Å", "energy_meV_per_magnetic_atom": 0.1}, {"order": "spins opposed in half of the Cr–Cr pairs at 7.18 Å and all at 8.35 Å", "energy_meV_per_magnetic_atom": 1.1}, {"order": "spins opposed in half of the Cr–Cr pairs at 7.18 Å and half at 8.35 Å", "energy_meV_per_magnetic_atom": 1.1}, {"order": "spins opposed in all of the Cr–Cr pairs at 7.18 Å and all at 8.35 Å", "energy_meV_per_magnetic_atom": 2.4}]}, "structure": {"cell": {"a": 8.375, "b": 11.668, "c": 8.351}, "sites": [["Li", "2a", 0, 0, 0], ["Li", "8m", 0.25, 0.25, 0.2358], ["Cr", "2d", 0, 0, 0.5], ["I", "4i", 0, 0.258, 0], ["I", "4j", 0, 0.237, 0.5], ["I", "8o", 0.2353, 0, 0.267]], "relaxed_in": "r²SCAN+U+rVV10 (U = 1 eV on Cr)", "starting_structure": "a calculated one, made by putting other elements into a structure from the Materials Project or the Crystallography Open Database and relaxing it with the learned potential PET-OMat"}, "ground_state": {"method": "r²SCAN+U+rVV10", "program": "dft", "energy_above_hull_meV_per_atom": 5}, "notes_on_the_results": {"notes": ["By their coarse meshes of k-points, the list's energies can be several meV off.", "The magnetic order is undecided, since the lowest states are too close to rank with confidence. One of them has opposed spins and no net moment, and the values are for another.", "This is the lowest state found from seven collinear starts. The list's distances and energies, per Cr, are from rougher runs with fewer k-points, on the structure relaxed from parallel spins. With the full k-points, and relaxed only where that promised a gain, the best other state lies 0.4 meV per Cr higher. The gap depends on the order: in r²SCAN+U+rVV10 and on the same k-points, another state, with opposed spins and no net moment, has a gap that is 0.11 eV wider. In the rougher runs, an opposed order at +1.1 meV per Cr has a gap in r²SCAN+U+rVV10 that is 0.17 eV wider than parallel spins'. The list leaves out further states, from +1.2 up."]}}